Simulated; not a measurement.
{"material": "amorphous SiO₂/largely crystalline HfO₂ with an oxide layer of 50% Ce and 50% Sn", "family": "dipole layers between amorphous silica and largely crystalline hafnia", "design": {"dopant": "Sn", "codopant": "Ce", "share": 50}, "added_cations_1e14_per_cm2": {"Ce": 3.63, "Sn": 3.63}, "method": "Learned potentials made this structure. NEP89 quenched the two films, and PET-MAD relaxed them, and then, with every mass set to 25 u, melted the middle of the stack at 5000 K, held it at 3200 K for 4.5 ps, cooled it to 1400 K in 9 ps and then to 100 K, and relaxed it. r²SCAN at 500 eV (PAW, Γ point, dipole correction) then relaxed it for up to 12 steps, towards 0.12 eV/Å. Atoms tagged 0 stayed where the potentials put them, and those tagged 2 moved as one body. The undoped stacks' and crystalline oxides' values were calculated beforehand in the DFT code, with the same PAW files. A threshold shift is the vacuum step of a blank, which is the same stack with a layer of HfO₂, less this stack's.", "check_against_measurements": "This method missed its check: for six elements, differences between mean shifts were 0.32 V off, where 0.25 was allowed and predicting no change gives 0.44. That supports a large change's direction, and not its size. The other quantities are unchecked. No measured shift was compared for Ce. No measured shift was compared for Sn.", "limits": "There is no silicon channel, gate metal or fixed charge, and the layer was put at the interface by hand. The potentials have no explicit long-range electrostatics. PET-MAD's energies favour large dipoles more than r²SCAN's do, so it probably exaggerates differences between layers. The slab's free faces can set its gap. The melt's height is fixed by an assumed volume for each oxide, which the added thickness mostly repeats.", "note": "This is one small glass. Its step scatters from glass to glass by 0.6 to 1.2 V, depending on the layer, so only the mean of many is a prediction. A state's shares are as the DFT code divides it among the atoms, and another division would give other shares.", "zero_of_the_shifts": "The blank only adds HfO₂ to HfO₂, which should shift nothing, yet its vacuum step lies 0.26 ± 0.05 V from that of the stack with no layer, for an unknown cause. So the zero of these shifts is unsure by about that much, and those from the blank were mostly more negative than the measured ones.", "threshold_shift_of_all_cells_V": {"mean": -0.331, "standard_error": 0.055, "cells": 119, "mean_from_the_stack_with_no_layer": -0.073}, "r2SCAN": {"vacuum_step_hafnia_less_silica_eV": -1.593, "slab_gap_eV": 1.341, "highest_filled_state_shares": {"Si": 0.0, "O": 0.93, "Hf": 0.05, "Ce": 0.02, "Sn": 0.0}, "lowest_empty_state_shares": {"Si": 0.0, "O": 0.03, "Hf": 0.0, "Ce": 0.97, "Sn": 0.0}, "threshold_shift_V": -0.012, "largest_force_left_eV_per_angstrom": 0.484, "dopants": {"Ce": {"effective_coordination_number": 4.04, "oxygen_bond_angstrom": 2.164, "share_of_its_oxygens_on_Si": 0.73, "share_of_its_oxygens_on_Hf": 0.2}, "Sn": {"effective_coordination_number": 5.32, "oxygen_bond_angstrom": 2.061, "share_of_its_oxygens_on_Si": 0.44, "share_of_its_oxygens_on_Hf": 0.61}}, "Si_O_Si_bridges": 38, "oxygens_on_one_Si": 20, "O_O_bonds": 0}, "structure_from_the_learned_potentials": {"cell_angstrom": [10.5, 10.5, 30.0], "elements": "Si Si O O Si O O Si O Si Si Si O O O O Si Si O O O O Si O O O O O Si O Si O O O O O Si O Si O Si O O O O O O O O O Si O Si Si Si Si O Si O O O O O Si Si O O O O O O Si O Hf O Hf O O O O O O O O O Hf O Hf Hf O O O O O O Hf Hf O Hf Hf O O O O O O Hf Hf O Hf Hf Hf O O Hf O Hf O O Hf O Hf O O Hf Hf O Hf O O O O O O Hf O O O O Hf O Hf O O O Ce Sn O O O O Sn Ce Sn O O O O Ce O O Ce O O Sn O O O", "tags": "011000010001101000101101010110100101011010111000000101110001111011010101222121111121211212211212111121122221112122212222222212112221112211221111111111111111111111111111", "positions_angstrom": [[4.136, 7.156, 6.588], [6.938, 0.064, 13.428], [5.556, 0.559, 17.293], [8.192, 3.64, 8.906], [0.783, 10.255, 6.24], [3.46, 0.611, 9.272], [5.888, 6.121, 8.807], [4.533, 4.906, 13.063], [10.328, 5.417, 8.185], [1.398, 2.364, 6.734], [1.23, 7.497, 6.159], [6.828, 5.814, 16.999], [1.95, 8.877, 18.618], [1.045, 3.868, 6.31], [2.833, 2.707, 10.511], [9.166, 0.664, 9.105], [3.33, 0.616, 7.665], [4.938, 7.411, 9.203], [9.913, 6.192, 14.38], [4.761, 0.127, 7.125], [6.102, 0.376, 14.815], [10.207, 7.532, 11.939], [5.347, 4.935, 7.785], [3.412, 0.368, 11.854], [4.253, 4.158, 8.694], [7.66, 6.976, 11.802], [7.31, 9.97, 7.341], [1.339, 6.528, 10.122], [9.037, 6.868, 11.02], [4.71, 5.647, 6.469], [8.903, 3.835, 10.347], [0.608, 2.029, 8.115], [0.932, 1.259, 5.605], [1.105, 0.715, 10.397], [3.703, 7.352, 8.147], [3.99, 4.744, 11.516], [5.804, 9.42, 7.409], [5.489, 2.838, 10.663], [1.026, 6.478, 14.198], [8.168, 1.87, 6.96], [0.001, 1.51, 9.529], [9.794, 10.191, 6.836], [6.745, 1.454, 12.59], [7.876, 3.497, 11.523], [5.806, 5.296, 15.858], [0.265, 6.257, 5.716], [1.03, 7.616, 7.788], [5.348, 8.243, 6.341], [2.071, 10.156, 7.258], [5.714, 8.797, 8.913], [7.937, 3.423, 7.333], [10.118, 2.789, 10.423], [8.584, 0.428, 7.583], [2.694, 1.076, 10.611], [4.122, 3.663, 10.293], [1.264, 7.188, 11.598], [6.418, 3.913, 7.156], [10.377, 4.962, 6.623], [2.784, 7.264, 5.731], [4.466, 7.513, 10.718], [9.398, 7.493, 9.528], [1.446, 7.999, 14.562], [8.194, 5.915, 16.155], [0.256, 6.779, 8.954], [6.472, 2.878, 11.953], [7.675, 2.839, 16.556], [2.973, 2.084, 7.035], [9.414, 5.3, 10.74], [0.846, 8.879, 5.389], [1.686, 6.111, 12.755], [8.918, 4.305, 6.378], [9.193, 2.371, 16.892], [3.465, 0.319, 24.547], [10.084, 7.317, 23.084], [5.951, 2.067, 22.784], [8.547, 5.44, 20.402], [5.948, 5.566, 22.791], [4.579, 7.368, 20.984], [4.571, 9.04, 18.904], [7.288, 3.887, 20.689], [3.732, 4.362, 14.366], [3.505, 9.58, 15.587], [0.699, 9.065, 22.791], [1.942, 0.132, 20.477], [0.697, 5.568, 22.797], [0.588, 7.341, 19.317], [4.871, 3.521, 17.266], [2.172, 2.068, 24.175], [5.809, 0.394, 19.375], [8.713, 3.816, 24.552], [8.674, 2.072, 22.588], [10.096, 3.75, 17.102], [9.77, 0.421, 20.883], [3.427, 2.074, 22.592], [7.278, 0.393, 20.862], [10.084, 3.817, 23.08], [2.909, 1.942, 20.512], [1.463, 1.97, 18.944], [3.526, 5.104, 16.275], [8.471, 2.05, 20.424], [5.949, 9.066, 22.788], [9.68, 1.607, 15.602], [9.838, 3.726, 20.774], [3.425, 9.065, 22.595], [3.462, 3.816, 24.55], [8.671, 5.566, 22.595], [2.17, 5.566, 24.18], [3.176, 9.051, 20.427], [2.307, 4.013, 17.361], [8.462, 9.174, 20.494], [2.17, 9.065, 24.179], [0.99, 3.98, 18.815], [8.713, 0.32, 24.542], [8.712, 7.317, 24.554], [7.419, 9.065, 24.176], [9.835, 7.256, 20.957], [10.087, 0.317, 23.075], [6.272, 3.816, 24.601], [3.422, 5.566, 22.594], [7.421, 2.068, 24.172], [3.462, 7.316, 24.548], [4.837, 0.318, 23.077], [6.274, 0.319, 24.601], [1.022, 3.815, 24.607], [3.235, 5.626, 20.505], [7.419, 5.566, 24.178], [5.03, 6.441, 13.282], [5.677, 3.731, 19.313], [1.024, 0.318, 24.602], [1.022, 7.319, 24.611], [6.271, 7.317, 24.604], [1.902, 5.808, 18.999], [4.497, 0.199, 20.989], [2.116, 3.836, 20.552], [4.834, 3.816, 23.076], [8.673, 9.063, 22.593], [4.592, 3.95, 21.006], [2.046, 7.413, 20.817], [0.699, 2.069, 22.788], [4.834, 7.315, 23.078], [9.891, 5.614, 18.849], [5.835, 7.429, 19.346], [7.396, 7.166, 20.54], [3.49, 7.102, 16.592], [4.669, 5.656, 19.057], [5.299, 9.123, 16.339], [10.392, 0.123, 14.464], [6.924, 2.094, 19.051], [4.4, 2.028, 19.279], [9.411, 1.588, 18.356], [2.117, 8.525, 11.707], [10.136, 5.651, 16.392], [7.216, 6.53, 13.903], [0.585, 0.172, 18.684], [6.729, 8.108, 14.876], [6.316, 7.314, 17.381], [5.91, 3.919, 13.106], [0.779, 10.16, 16.655], [5.775, 2.316, 15.917], [1.532, 5.472, 15.398], [0.399, 7.309, 17.165], [4.087, 8.819, 12.346], [7.022, 9.21, 19.072], [7.118, 5.163, 18.479], [1.965, 8.495, 16.47], [6.06, 9.449, 12.602], [9.88, 9.09, 19.07], [8.464, 10.196, 13.713]]}, "structure_after_r2SCAN": {"cell_angstrom": [10.5, 10.5, 30.0], "elements": "Si Si O O Si O O Si O Si Si Si O O O O Si Si O O O O Si O O O O O Si O Si O O O O O Si O Si O Si O O O O O O O O O Si O Si Si Si Si O Si O O O O O Si Si O O O O O O Si O Hf O Hf O O O O O O O O O Hf O Hf Hf O O O O O O Hf Hf O Hf Hf O O O O O O Hf Hf O Hf Hf Hf O O Hf O Hf O O Hf O Hf O O Hf Hf O Hf O O O O O O Hf O O O O Hf O Hf O O O Ce Sn O O O O Sn Ce Sn O O O O Ce O O Ce O O Sn O O O", "tags": "011000010001101000101101010110100101011010111000000101110001111011010101222121111121211212211212111121122221112122212222222212112221112211221111111111111111111111111111", "positions_angstrom": [[4.136, 7.156, 6.588], [6.807, 0.063, 13.303], [5.064, 0.575, 17.024], [8.192, 3.64, 8.906], [0.783, 10.255, 6.24], [3.46, 0.611, 9.272], [5.888, 6.121, 8.807], [4.259, 4.876, 12.99], [10.328, 5.417, 8.185], [1.398, 2.364, 6.734], [1.23, 7.497, 6.159], [6.37, 5.76, 16.817], [1.368, 8.923, 18.516], [1.045, 3.868, 6.31], [2.735, 2.727, 10.411], [9.166, 0.664, 9.105], [3.33, 0.616, 7.665], [4.938, 7.411, 9.203], [9.398, 6.212, 14.169], [4.761, 0.127, 7.125], [5.85, 0.279, 14.615], [10.079, 7.667, 11.887], [5.347, 4.935, 7.785], [3.379, 0.514, 11.878], [4.253, 4.158, 8.694], [7.552, 6.988, 11.695], [7.31, 9.97, 7.341], [1.294, 6.591, 10.173], [8.957, 6.904, 10.953], [4.71, 5.647, 6.469], [8.854, 3.878, 10.358], [0.608, 2.029, 8.115], [0.932, 1.259, 5.605], [1.065, 0.731, 10.397], [3.703, 7.352, 8.147], [3.832, 4.749, 11.425], [5.804, 9.42, 7.409], [5.38, 2.787, 10.709], [0.436, 6.738, 14.052], [8.168, 1.87, 6.96], [-0.031, 1.542, 9.528], [9.794, 10.191, 6.836], [6.875, 1.584, 12.691], [7.733, 3.669, 11.505], [5.342, 5.221, 15.708], [0.265, 6.257, 5.716], [1.03, 7.616, 7.788], [5.348, 8.243, 6.341], [2.071, 10.156, 7.258], [5.714, 8.797, 8.913], [7.937, 3.423, 7.333], [10.037, 2.792, 10.466], [8.584, 0.428, 7.583], [2.646, 1.104, 10.575], [4.05, 3.642, 10.244], [1.169, 7.409, 11.558], [6.418, 3.913, 7.156], [10.377, 4.962, 6.623], [2.784, 7.264, 5.731], [4.43, 7.505, 10.71], [9.367, 7.49, 9.473], [0.472, 8.37, 14.54], [7.749, 5.914, 15.987], [0.256, 6.779, 8.954], [6.394, 2.931, 11.96], [7.217, 2.767, 16.236], [2.973, 2.084, 7.035], [9.398, 5.336, 10.767], [0.846, 8.879, 5.389], [1.523, 6.488, 12.865], [8.918, 4.305, 6.378], [8.711, 2.324, 16.658], [2.884, 0.3, 24.331], [9.504, 7.298, 22.868], [5.37, 2.048, 22.568], [7.96, 5.41, 20.15], [5.368, 5.547, 22.575], [3.998, 7.354, 20.751], [3.988, 9.045, 18.677], [6.69, 3.873, 20.515], [3.346, 4.307, 14.205], [3.012, 9.498, 15.444], [0.119, 9.046, 22.575], [1.39, 0.153, 20.397], [0.117, 5.549, 22.581], [0.026, 7.325, 19.152], [4.316, 3.482, 17.03], [1.591, 2.049, 23.96], [5.242, 0.386, 19.135], [8.133, 3.797, 24.336], [8.094, 2.053, 22.372], [9.638, 3.684, 16.776], [9.236, 0.439, 20.592], [2.846, 2.055, 22.376], [6.721, 0.356, 20.61], [9.504, 3.798, 22.865], [2.409, 1.967, 20.321], [0.954, 1.941, 18.742], [3.053, 5.094, 16.103], [7.856, 2.069, 20.22], [5.369, 9.047, 22.572], [9.21, 1.381, 15.439], [9.252, 3.715, 20.468], [2.845, 9.046, 22.379], [2.882, 3.798, 24.334], [8.091, 5.547, 22.379], [1.59, 5.547, 23.964], [2.63, 9.047, 20.264], [1.737, 4.062, 17.114], [7.819, 9.104, 20.264], [1.59, 9.046, 23.963], [0.429, 3.942, 18.608], [8.133, 0.3, 24.326], [8.131, 7.298, 24.338], [6.839, 9.046, 23.96], [9.228, 7.194, 20.717], [9.507, 0.298, 22.859], [5.692, 3.797, 24.386], [2.842, 5.547, 22.378], [6.841, 2.049, 23.956], [2.881, 7.297, 24.333], [4.257, 0.298, 22.861], [5.694, 0.3, 24.386], [0.442, 3.796, 24.392], [2.668, 5.606, 20.302], [6.839, 5.546, 23.963], [4.729, 6.41, 13.221], [5.107, 3.706, 19.096], [0.444, 0.299, 24.386], [0.441, 7.3, 24.395], [5.691, 7.298, 24.388], [1.318, 5.782, 18.821], [3.948, 0.2, 20.759], [1.54, 3.821, 20.334], [4.253, 3.798, 22.86], [8.093, 9.044, 22.378], [3.988, 3.883, 20.77], [1.468, 7.407, 20.626], [0.119, 2.05, 22.572], [4.254, 7.296, 22.862], [9.336, 5.595, 18.544], [5.222, 7.428, 19.098], [6.795, 7.154, 20.273], [3.057, 7.087, 16.484], [4.112, 5.618, 18.829], [4.935, 9.102, 16.113], [9.72, -0.45, 14.975], [6.368, 2.092, 18.814], [3.849, 2.007, 19.021], [8.876, 1.603, 18.15], [2.033, 8.733, 11.608], [9.686, 5.658, 16.267], [6.901, 6.47, 13.715], [-0.063, 0.207, 18.85], [6.293, 8.117, 14.652], [5.835, 7.252, 17.186], [5.678, 3.92, 13.094], [0.298, 10.127, 16.59], [5.257, 2.326, 15.649], [1.049, 5.784, 15.258], [-0.11, 7.377, 17.005], [4.058, 8.94, 12.209], [6.439, 9.194, 18.787], [6.628, 5.07, 18.277], [1.58, 8.468, 16.472], [6.082, 9.61, 12.227], [9.271, 9.057, 18.868], [8.308, 9.914, 13.649]]}, "run_times": ["melt and quench of 2 cells with the learned potential PET-MAD, 64 runs (168 atoms): 2,200 to 5,643 s each on 4 vCPUs (AMD EPYC, Intel Xeon).", "r²SCAN relaxation, 127 runs (168 atoms): 482 to 7,716 s each on 16 vCPUs (AMD EPYC, Intel Xeon).", "HSE06 single point, 4 runs (168 atoms): 494 to 1,278 s each on 16 vCPUs (AMD EPYC, Intel Xeon)."]}